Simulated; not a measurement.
{"formula": "Mn3Pt4Ga", "space_group": "I4/mmm", "property": "Bader charges", "method": {"name": "r²SCAN, with Bader's analysis of the density", "program": "our DFT code", "known_error": "In our tests on over 100 crystals, our DFT code's and VASP's mean charges of an element differed by 0.01 e in the median, and by about 0.3 e at most, in perchlorates, where our DFT code's match a calculation with all the electrons."}, "notes": ["A Bader charge is not an oxidation state: in a salt it's usually smaller, and in an alloy it also counts how the atoms share the space.", "Our own script averages the atoms' charges, and gives any maximum of the density on a bond between two like atoms of a non-metal or metalloid to those atoms.", "Electrons between the atoms, as in an electride, count as an atom's unless the density has a maximum there.", "The values leave out spin–orbit coupling.", "The remaining notes are on the crystal's structure and ground state.", "r²SCAN can give a metal moments that are too large, or that the real one lacks, and can choose the wrong order.", "r²SCAN's large moments on Mn made several metals' volumes over 5% too large in our tests."], "caution": "The crystal's structure or ground state is in some doubt; see the notes after the results.", "values": {"mean_charges_e": {"Mn": 0.99, "Pt": -0.93, "Ga": 0.75}, "mean_basin_volumes_Å3": {"Mn": 10.1, "Pt": 19.1, "Ga": 11.0}}, "structure": {"cell": {"a": 4.049, "c": 14.39}, "sites": [["Mn", "2a", 0, 0, 0], ["Mn", "4e", 0, 0, 0.2498], ["Pt", "8g", 0, 0.5, 0.1226], ["Ga", "2b", 0, 0, 0.5]], "relaxed_in": "r²SCAN", "starting_structure": "a calculated one from the Alexandria database"}, "ground_state": {"method": "r²SCAN", "program": "our DFT code", "energy_above_hull_meV_per_atom": 17, "magnetic_order": "antiferromagnetic", "kind_of_order_is_decided_in_this_method": false}, "notes_on_the_results": {"notes": ["The remaining notes are on the crystal's structure and ground state.", "The magnetic order is undecided, since the lowest states are too close to rank with confidence.", "In its magnetic order, a distortion strains the crystal by up to 0.4%, which is averaged out in the structure that is given."]}, "run_times": {"this_property": ["Our DFT code, r²SCAN single point with Bader charges (16 atoms, 400 k-points, spin-polarised): 72 s on 16 vCPUs (AMD EPYC)."]}}